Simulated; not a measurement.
{"material": "amorphous In₀.₉P₀.₁O₁.₆ on Si", "family": "amorphous insulators on silicon, germanium and other cubic channels", "design": {"channel": "Si", "host": "In", "guest": "P", "share": 0.1, "nitrogen": 0}, "what": "one cell of amorphous In₀.₉P₀.₁O₁.₆", "formula": "In40O70P4", "method": "Quenched from the melt with the learned potential PET-MAD, which also gave the vibrations, and relaxed with its cell in r²SCAN (our DFT code). The gap with vibrations is from one snapshot, so its difference from the gap at rest is noisy. A gap is at Γ. It passes over one filled level for every 20 anions, and up to as many empty ones that are spread over fewer than ten atoms. The optical permittivity is from r²SCAN in VASP.", "check_against_measurements": {"summary": "This method failed its check, against internal photoemission from one group on 12 channels and photoemission from seven groups on silicon. Between channels, a change in the insulator's conduction edge over the channel's valence edge was 0.68 eV off (root mean square), where 0.5 was allowed and predicting no change gives 0.70. A change of insulator was 0.69 eV off for electrons, against 0.64, and 0.87 for holes, against 0.92. Without silica, both were about twice as far off as predicting no change. Against internal photoemission, the conduction edges of insulators other than silica lay 0.5 eV too low on silicon, on average, and 0.5 eV too high on germanium. Barriers for holes were 0.7 eV too high on average, and Al₂O₃'s and HfO₂'s on silicon 0.9 to 2.3 eV too high. Nine of the alloy channels weren't compared, SiGe among them. The channel's gap, which the barrier for electrons subtracts, is unchecked, as are the density, the permittivity and the bonds.", "properties": {}}, "caveats": ["By our own rule, a cell is partly crystallised if its cations' strongest Bragg peak is over half a perfect crystal's. Glassy ones have 0.15 to 0.4 of it, and some lie between.", "The hybrid's gaps of these glasses can miss those of real films by about 2 eV either way. Silica's is 9.9 eV against a measured 8.9 (Afanas'ev and Stesmans, 2000)."], "quench_ps": 13.8, "partly_crystallised": false, "density_g_cm3": 6.196, "optical_permittivity_zz": 4.105, "gap_ev": {"r2scan": 1.56, "hse06": 2.546, "dielectric_dependent_pbe0": 3.21, "dielectric_dependent_pbe0_with_vibrations": 3.021}, "cations": {"In": {"anions_around": 5.375, "median_bond_angstrom": 2.143}, "P": {"anions_around": 4.0, "median_bond_angstrom": 1.541}}, "largest_force_left_ev_angstrom": 0.056, "structure_from_learned_potential": {"lattice_angstrom": [[11.657, 0.0, 0.0], [0.0, 11.657, 0.0], [0.0, 0.0, 11.657]], "sites_fractional": [["O", 0.2784, 0.847, 0.5739], ["O", 0.5476, 0.6348, 0.9409], ["P", 0.8548, 0.4551, 0.4061], ["In", 0.7167, 0.9104, 0.4459], ["In", 0.4865, 0.8145, 0.9439], ["O", 0.7247, 0.4593, 0.3888], ["O", 0.7146, 0.6611, 0.7652], ["In", 0.6159, 0.1503, 0.229], ["In", 0.7349, 0.2559, 0.7699], ["O", 0.0473, 0.9944, 0.631], ["In", 0.365, 0.5692, 0.5265], ["O", 0.2347, 0.5871, 0.655], ["O", 0.4583, 0.2185, 0.543], ["In", 0.1836, 0.782, 0.442], ["In", 0.9189, 0.7342, 0.3577], ["In", 0.9651, 0.9893, 0.1708], ["In", 0.0072, 0.7598, 0.7016], ["O", 0.2259, 0.3213, 0.2567], ["In", 0.5492, 0.5819, 0.756], ["O", 0.8808, 0.4437, 0.974], ["O", 0.2494, 0.6193, 0.4051], ["O", 0.7261, 0.2861, 0.2033], ["In", 0.4048, 0.5694, 0.0354], ["In", 0.0753, 0.5189, 0.5844], ["O", 0.1228, 0.4117, 0.4479], ["O", 0.1571, 0.8237, 0.7838], ["O", 0.4134, 0.4265, 0.4354], ["In", 0.9285, 0.5114, 0.1407], ["O", 0.5219, 0.2789, 0.3], ["In", 0.4571, 0.8477, 0.609], ["O", 0.4875, 0.1615, 0.0397], ["O", 0.7033, 0.2488, 0.9593], ["P", 0.374, 0.099, 0.0687], ["O", 0.0606, 0.7423, 0.9919], ["O", 0.7012, 0.2762, 0.5889], ["In", 0.8418, 0.2716, 0.0688], ["In", 0.9993, 0.4237, 0.8429], ["O", 0.474, 0.7073, 0.4921], ["O", 0.9125, 0.7015, 0.1437], ["O", 0.6735, 0.0304, 0.1126], ["O", 0.313, 0.7684, 0.9621], ["O", 0.8905, 0.4982, 0.526], ["O", 0.5456, 0.5895, 0.2887], ["In", 0.7918, 0.1996, 0.462], ["P", 0.9934, 0.0054, 0.5124], ["O", 0.6992, 0.0793, 0.3786], ["O", 0.9158, 0.5395, 0.3246], ["O", 0.8773, 0.9464, 0.5191], ["O", 0.2381, 0.1404, 0.4142], ["O", 0.2662, 0.1715, 0.0365], ["In", 0.2221, 0.0095, 0.2869], ["In", 0.444, 0.746, 0.2747], ["O", 0.568, 0.1814, 0.8039], ["O", 0.2412, 0.1493, 0.6969], ["In", 0.2781, 0.6936, 0.7967], ["O", 0.303, 0.542, 0.8911], ["O", 0.6276, 0.903, 0.8884], ["O", 0.3735, 0.0772, 0.1985], ["O", 0.1135, 0.0335, 0.8742], ["In", 0.195, 0.9029, 0.9627], ["In", 0.2881, 0.4275, 0.756], ["O", 0.0769, 0.7575, 0.3015], ["In", 0.2187, 0.9736, 0.6844], ["O", 0.4384, 0.4674, 0.668], ["O", 0.637, 0.4379, 0.8344], ["O", 0.5996, 0.8345, 0.3348], ["O", 0.7793, 0.7318, 0.4604], ["O", 0.9673, 0.1356, 0.482], ["O", 0.6373, 0.5309, 0.5872], ["O", 0.855, 0.6862, 0.9393], ["O", 0.8635, 0.3704, 0.7386], ["O", 0.4955, 0.4217, 0.0718], ["In", 0.1218, 0.2594, 0.1191], ["In", 0.7232, 0.8429, 0.7504], ["In", 0.424, 0.1533, 0.7013], ["In", 0.6832, 0.8654, 0.1782], ["O", 0.1069, 0.5467, 0.1553], ["O", 0.8963, 0.3299, 0.394], ["In", 0.1628, 0.7205, 0.1526], ["In", 0.7201, 0.5557, 0.9582], ["O", 0.0378, 0.7061, 0.5338], ["In", 0.6509, 0.0733, 0.9364], ["O", 0.6328, 0.8911, 0.6054], ["In", 0.1992, 0.4926, 0.2972], ["O", 0.3655, 0.99, 0.9941], ["O", 0.8424, 0.8919, 0.268], ["O", 0.9729, 0.3372, 0.1728], ["In", 0.6104, 0.4316, 0.219], ["In", 0.1972, 0.1985, 0.8579], ["O", 0.5307, 0.8006, 0.1173], ["In", 0.3679, 0.2581, 0.3841], ["O", 0.3021, 0.8529, 0.3164], ["O", 0.9271, 0.111, 0.0408], ["P", 0.9303, 0.7512, 0.0225], ["O", 0.8946, 0.8678, 0.7767], ["O", 0.3643, 0.2873, 0.8382], ["O", 0.3242, 0.6396, 0.1757], ["O", 0.1212, 0.3871, 0.7173], ["In", 0.5515, 0.3708, 0.5442], ["O", 0.0913, 0.3036, 0.9469], ["O", 0.4497, 0.7345, 0.7533], ["O", 0.7895, 0.084, 0.8105], ["In", 0.5251, 0.3167, 0.9307], ["In", 0.7978, 0.5254, 0.679], ["In", 0.6338, 0.6363, 0.4335], ["O", 0.0767, 0.1218, 0.2398], ["O", 0.4011, 0.977, 0.7223], ["O", 0.899, 0.8817, 0.0243], ["In", 0.0899, 0.2458, 0.3866], ["O", 0.7407, 0.5268, 0.131], ["O", 0.973, 0.5827, 0.7314], ["O", 0.1386, 0.9159, 0.1347], ["O", 0.0729, 0.9548, 0.4203], ["In", 0.9342, 0.0144, 0.8811]]}, "structure_after_r2scan": {"lattice_angstrom": [[11.594, 0.103, -0.069], [0.103, 11.622, -0.057], [-0.069, -0.057, 11.61]], "sites_fractional": [["O", 0.2813, 0.8174, 0.5947], ["O", 0.546, 0.6328, 0.9451], ["P", 0.8664, 0.4519, 0.4071], ["In", 0.7128, 0.905, 0.4472], ["In", 0.4807, 0.8153, 0.9385], ["O", 0.735, 0.448, 0.3862], ["O", 0.7184, 0.6512, 0.7841], ["In", 0.6139, 0.0904, 0.2617], ["In", 0.7342, 0.2616, 0.7769], ["O", 0.043, 0.9785, 0.6373], ["In", 0.3778, 0.559, 0.5065], ["O", 0.2445, 0.5797, 0.6377], ["O", 0.4506, 0.235, 0.5344], ["In", 0.1935, 0.7743, 0.4441], ["In", 0.9241, 0.7498, 0.3624], ["In", 0.9056, 0.0371, 0.194], ["In", 0.0041, 0.7749, 0.6995], ["O", 0.219, 0.315, 0.2504], ["In", 0.5471, 0.575, 0.7584], ["O", 0.8886, 0.5173, 0.9674], ["O", 0.2527, 0.6082, 0.3951], ["O", 0.7897, 0.1728, 0.2584], ["In", 0.3911, 0.5816, 0.0264], ["In", 0.0781, 0.5229, 0.5838], ["O", 0.1362, 0.4063, 0.4536], ["O", 0.1558, 0.8295, 0.7867], ["O", 0.4661, 0.4322, 0.3992], ["In", 0.931, 0.5216, 0.1405], ["O", 0.5373, 0.254, 0.2712], ["In", 0.4655, 0.8417, 0.6002], ["O", 0.478, 0.1563, 0.0226], ["O", 0.6893, 0.2522, 0.9789], ["P", 0.3682, 0.0935, 0.0559], ["O", 0.0203, 0.7332, 0.9903], ["O", 0.7222, 0.2801, 0.5895], ["In", 0.8083, 0.2788, 0.1077], ["In", 0.0042, 0.4432, 0.8525], ["O", 0.4809, 0.7046, 0.4749], ["O", 0.8993, 0.709, 0.1646], ["O", 0.6819, 0.0213, 0.1078], ["O", 0.31, 0.7597, 0.949], ["O", 0.8956, 0.4985, 0.5287], ["O", 0.5741, 0.6154, 0.2676], ["In", 0.7991, 0.1976, 0.4478], ["P", 0.004, 0.9949, 0.5115], ["O", 0.6723, 0.0788, 0.4359], ["O", 0.9242, 0.538, 0.3268], ["O", 0.8973, 0.9214, 0.4947], ["O", 0.2564, 0.1378, 0.4022], ["O", 0.2569, 0.1658, 0.0321], ["In", 0.2224, 0.002, 0.2781], ["In", 0.4493, 0.7615, 0.2708], ["O", 0.5678, 0.1895, 0.7972], ["O", 0.2357, 0.1475, 0.6904], ["In", 0.2823, 0.6996, 0.7713], ["O", 0.3222, 0.5452, 0.8654], ["O", 0.6104, 0.9129, 0.8795], ["O", 0.3755, 0.0644, 0.1845], ["O", 0.1074, 0.0434, 0.8774], ["In", 0.1939, 0.9045, 0.9557], ["In", 0.2915, 0.4257, 0.7388], ["O", 0.0832, 0.7584, 0.3033], ["In", 0.2229, 0.9709, 0.6779], ["O", 0.4447, 0.4613, 0.6492], ["O", 0.6276, 0.4315, 0.8404], ["O", 0.5854, 0.896, 0.3127], ["O", 0.7725, 0.7299, 0.4423], ["O", 0.9733, 0.124, 0.4851], ["O", 0.6466, 0.5314, 0.5919], ["O", 0.7831, 0.7467, 0.9973], ["O", 0.8627, 0.3783, 0.7628], ["O", 0.467, 0.4246, 0.0759], ["In", 0.0966, 0.2422, 0.1117], ["In", 0.7208, 0.8326, 0.7677], ["In", 0.4227, 0.1598, 0.6914], ["In", 0.6869, 0.8485, 0.1593], ["O", 0.1095, 0.5512, 0.1453], ["O", 0.9157, 0.3284, 0.399], ["In", 0.1602, 0.7233, 0.1476], ["In", 0.7115, 0.5548, 0.9659], ["O", 0.0404, 0.7097, 0.5339], ["In", 0.6416, 0.0783, 0.9384], ["O", 0.6434, 0.8664, 0.6088], ["In", 0.1817, 0.4854, 0.2928], ["O", 0.3618, 0.9869, 0.9744], ["O", 0.8251, 0.8995, 0.2767], ["O", 0.9619, 0.3484, 0.1662], ["In", 0.5713, 0.4362, 0.2265], ["In", 0.1887, 0.2068, 0.8501], ["O", 0.5241, 0.8046, 0.1104], ["In", 0.3814, 0.256, 0.3618], ["O", 0.3151, 0.8609, 0.3409], ["O", 0.9315, 0.1399, 0.0469], ["P", 0.9067, 0.7714, 0.0455], ["O", 0.8906, 0.8686, 0.7957], ["O", 0.3586, 0.2864, 0.8307], ["O", 0.3278, 0.6529, 0.1743], ["O", 0.1187, 0.3926, 0.7201], ["In", 0.5707, 0.3646, 0.5439], ["O", 0.0936, 0.3179, 0.9484], ["O", 0.46, 0.7348, 0.7484], ["O", 0.7872, 0.092, 0.8229], ["In", 0.5136, 0.3192, 0.935], ["In", 0.8069, 0.5283, 0.6846], ["In", 0.6409, 0.6183, 0.433], ["O", 0.0687, 0.116, 0.2466], ["O", 0.4066, 0.9834, 0.694], ["O", 0.9097, 0.9058, 0.0528], ["In", 0.1028, 0.2384, 0.3918], ["O", 0.7291, 0.455, 0.1276], ["O", 0.9783, 0.5942, 0.7309], ["O", 0.1649, 0.9023, 0.1283], ["O", 0.1037, 0.9557, 0.4345], ["In", 0.9314, 0.0238, 0.8977]]}, "run_times": ["r²SCAN and HSE06 on the channel's crystal in our DFT code (8 atoms): 26 s on 16 vCPUs (Intel Xeon).", "melt, quench and vibrations of the glass with PET-MAD, 6 runs (114 atoms): 1,797 to 3,970 s each on 4 vCPUs (AMD EPYC).", "r²SCAN relaxation of the glass in our DFT code, 6 runs (114 atoms): 369 to 705 s each on 16 vCPUs (AMD EPYC, Intel Xeon).", "levels of the glass in our DFT code, once with HSE06 and twice with dielectric-dependent PBE0, 6 runs (114 atoms): 285 to 582 s each on 16 vCPUs (AMD EPYC).", "melt and quench of the insulator on the channel with PET-MAD, 10 runs (234 atoms): 778 to 1,244 s each on 16 vCPUs (AMD EPYC).", "r²SCAN relaxation of the stack in our DFT code, 10 runs (234 atoms): 171 to 320 s each on 16 vCPUs (AMD EPYC, Intel Xeon)."]}